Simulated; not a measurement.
{"material": "YGe on ZnTe(110)", "family": "metallic compounds on III–V and II–VI semiconductors", "design": {"semiconductor": "ZnTe", "face": "(110)", "contact": "YGe"}, "name": "YGe on ZnTe(110)", "semiconductor": "ZnTe", "semiconductor_face": "(110)", "contact": "YGe", "contact_structure": "CrB type", "contact_space_group": "Cmcm", "spin": "none, so any magnetic order is left out", "terminating_element": null, "segregated_element": null, "method": "Periodic cells of alternating semiconductor and contact, each with two interfaces and its own orientation of the contact, which takes the strain. The learned potential PET-MAD chose each cell's endings and arrangement. Our DFT code then relaxed all but the semiconductor's middle in r²SCAN (PAW, 480 eV). A barrier joins r²SCAN's Fermi level to the bulk's HSE06 band edges through the electrostatic potential in that middle, with spin–orbit coupling in the valence edge. It and the interface energy are means of the cell's two interfaces. The interface energy is against the bulk semiconductor and the strained contact, whose strain energy is the learned potential's, at the chemical potentials given, which are in the middle of any range that is left free, and against the pure element for any added atoms. That with no reservoir has each cell at the potentials that favour it least, of those that the two crystals allow. A relaxation has settled once its forces are under 0.12 eV/Å and the next step promises under 0.03 eV, or once they are under 0.35 eV/Å and two steps have gained under 0.03 eV.", "check_against_measurements": {"summary": "This method failed its comparison with measurements on such contacts. Against 47 published barriers of cleanly laid contacts on III–V crystals, nearly all pure metals and two on an antimony-covered face, it was 0.30 eV off (root mean square), and 0.19 eV too low on average. The difference between two contacts on one crystal was 0.22 eV off, which is worse than the 0.17 eV of predicting none, though the difference between two semiconductors under one metal did beat that. These compounds, the ordered alloys and interface energies are unchecked. So these values are this method's, and aren't known to be a real contact's.", "properties": {}}, "notes": ["every interface is clean and at 0 K; the search lets the outer 3 to 4 Å of each crystal mix, which for a reactive metal can take up most or all of the contact, as that may be only 11 Å thick", "the search is short and can miss the lowest arrangement, and the barriers have no image lowering or band bending", "the k-mesh is shifted to leave out the zone's centre, so states at a band's very edge aren't sampled; a negative barrier means that the Fermi level lies in the band, and its size is rough", "VASP supplied the band edges' small steps from the k-mesh to the true extrema, and the spin–orbit shift", "the comparison with measurements above has no II–VI crystal; in a separate one, electron barriers on ZnS, ZnTe and CdTe were nearly 0.4 eV too low"], "caution": "Some of these results are doubtful; see the notes after them.", "electron_barrier_eV": 1.01, "hole_barrier_eV": 0.94, "hse06_band_gap_eV": 1.96, "interface_energy_J_per_m2": -0.0, "interface_energy_with_no_reservoir_J_per_m2": 0.65, "values_are": "means over the cells", "cells_without_a_result": 0, "barrier_standard_error_eV": 0.11, "barrier_standard_error_is": "from the difference between a cell's two interfaces", "chemical_potentials_against_the_elements_eV": {"Zn": -0.57, "Te": -0.57, "Y": -1.0, "Ge": -1.0}, "cells": [{"contact_face": "(010)", "contact_strains_percent": [3.0, 0.9], "area_angstrom2": 105.8, "formula": "Ge28Te53Y31Zn45", "electron_barrier_eV": 0.96, "hole_barrier_eV": 1.0, "interface_energy_J_per_m2": -0.0, "rough_electron_barriers_at_the_semiconductors_upper_and_lower_faces_from_the_field_in_its_middle_eV": [0.89, 1.02], "k_mesh": [4, 2, 1], "largest_force_eV_per_angstrom": 0.067, "relaxation_settled": true, "thickest_mixed_layer_angstrom": 1.8, "contact_atoms": 59, "contact_atoms_over_3.6_angstrom_from_the_semiconductors": 37, "structure_from_the_learned_potential": {"lattice_angstrom": [[8.647, 0.0, 0.0], [0.0, 12.229, 0.0], [4.326, 0.949, 41.01]], "species": ["Y", "Y", "Y", "Y", "Y", "Y", "Ge", "Ge", "Ge", "Te", "Y", "Y", "Ge", "Te", "Y", "Y", "Y", "Y", "Te", "Te", "Te", "Te", "Te", "Te", "Te", "Zn", "Zn", "Zn", "Zn", "Zn", "Zn", "Zn", "Zn", "Te", "Te", "Te", "Te", "Te", "Te", "Te", "Te", "Zn", "Zn", "Zn", "Zn", "Te", "Te", "Te", "Te", "Zn", "Zn", "Zn", "Zn", "Te", "Te", "Te", "Te", "Zn", "Zn", "Zn", "Zn", "Te", "Te", "Te", "Te", "Zn", "Zn", "Zn", "Zn", "Te", "Te", "Te", "Te", "Zn", "Zn", "Zn", "Zn", "Te", "Te", "Te", "Te", "Zn", "Zn", "Zn", "Zn", "Zn", "Zn", "Zn", "Te", "Zn", "Te", "Te", "Te", "Zn", "Te", "Te", "Zn", "Te", "Te", "Zn", "Zn", "Zn", "Te", "Zn", "Te", "Zn", "Zn", "Te", "Te", "Y", "Te", "Te", "Te", "Te", "Zn", "Y", "Y", "Y", "Y", "Y", "Y", "Ge", "Ge", "Ge", "Ge", "Ge", "Ge", "Ge", "Ge", "Ge", "Ge", "Ge", "Ge", "Y", "Y", "Y", "Y", "Y", "Y", "Y", "Y", "Y", "Y", "Y", "Y", "Ge", "Ge", "Ge", "Ge", "Ge", "Ge", "Ge", "Ge", "Ge", "Ge", "Ge", "Ge"], "cartesian_positions_angstrom": [[2.135, 4.324, -16.555], [6.483, 4.309, -16.536], [6.459, 8.277, -16.507], [2.155, 0.204, -16.418], [2.142, 8.241, -16.444], [6.454, 0.265, -16.363], [8.606, 11.8, -14.587], [4.297, 9.08, -14.576], [4.336, 11.671, -14.482], [8.6, 8.466, -14.328], [0.271, 2.364, -13.913], [4.009, 2.294, -13.905], [2.159, 4.513, -13.803], [6.434, 4.053, -13.443], [4.228, 6.408, -13.246], [6.507, 10.303, -12.922], [2.096, 10.599, -12.835], [0.122, 6.022, -12.516], [2.12, 1.302, -11.748], [6.376, 7.582, -11.492], [2.278, 7.754, -11.468], [8.593, 10.759, -9.954], [4.398, 10.854, -9.925], [4.245, 4.634, -9.926], [0.047, 4.553, -9.758], [2.214, 2.972, -9.654], [2.219, 9.402, -9.448], [6.452, 9.246, -9.45], [6.405, 3.436, -9.251], [0.012, 12.176, -7.646], [4.294, 6.037, -7.645], [4.322, 12.2, -7.607], [0.022, 6.109, -7.574], [6.492, 1.49, -7.553], [2.161, 1.472, -7.523], [2.174, 7.648, -7.514], [6.469, 7.575, -7.476], [0.0, 10.701, -5.405], [0.0, 4.586, -5.405], [4.324, 10.701, -5.405], [4.324, 4.586, -5.405], [2.162, 3.057, -5.405], [2.162, 9.172, -5.405], [6.486, 3.057, -5.405], [6.486, 9.172, -5.405], [2.162, 1.529, -3.243], [2.162, 7.643, -3.243], [6.486, 1.529, -3.243], [6.486, 7.643, -3.243], [4.324, 6.115, -3.243], [4.324, 0.0, -3.243], [0.0, 6.115, -3.243], [0.0, 0.0, -3.243], [4.324, 4.586, -1.081], [4.324, 10.701, -1.081], [0.0, 4.586, -1.081], [0.0, 10.701, -1.081], [6.486, 9.172, -1.081], [6.486, 3.057, -1.081], [2.162, 9.172, -1.081], [2.162, 3.057, -1.081], [6.486, 7.643, 1.081], [6.486, 1.529, 1.081], [2.162, 7.643, 1.081], [2.162, 1.529, 1.081], [0.0, 0.0, 1.081], [0.0, 6.115, 1.081], [4.324, 0.0, 1.081], [4.324, 6.115, 1.081], [0.0, 10.701, 3.243], [0.0, 4.586, 3.243], [4.324, 10.701, 3.243], [4.324, 4.586, 3.243], [2.162, 3.057, 3.243], [2.162, 9.172, 3.243], [6.486, 3.057, 3.243], [6.486, 9.172, 3.243], [2.162, 1.529, 5.405], [2.162, 7.643, 5.405], [6.486, 1.529, 5.405], [6.486, 7.643, 5.405], [4.324, 6.115, 5.405], [4.324, 0.0, 5.405], [0.0, 6.115, 5.405], [0.0, 0.0, 5.405], [2.155, 3.06, 7.535], [2.161, 9.19, 7.538], [6.489, 9.176, 7.542], [4.321, 4.59, 7.553], [6.494, 3.062, 7.542], [0.002, 4.602, 7.589], [8.639, 10.695, 7.596], [4.333, 10.698, 7.606], [4.328, 6.25, 9.604], [2.157, 1.356, 9.591], [6.497, 1.465, 9.673], [0.01, 6.184, 9.711], [2.155, 7.738, 9.755], [6.499, 7.722, 9.756], [8.608, 12.128, 9.828], [4.367, 12.145, 9.837], [2.091, 2.926, 11.574], [4.32, 4.499, 11.604], [6.54, 2.959, 11.788], [-0.0, 4.583, 11.841], [2.162, 9.396, 11.825], [6.47, 9.244, 11.938], [4.347, 10.829, 12.185], [8.611, 10.819, 12.184], [2.265, 4.935, 13.842], [6.531, 7.473, 13.953], [2.146, 7.875, 14.022], [2.145, 1.833, 14.063], [6.457, 1.747, 14.117], [5.202, 5.161, 14.212], [4.35, 11.666, 15.373], [8.589, 11.646, 15.379], [4.317, 7.329, 16.11], [8.63, 7.38, 16.133], [8.583, 3.047, 16.17], [4.333, 3.077, 16.197], [6.472, 9.903, 16.653], [2.145, 9.972, 16.673], [2.1, 5.13, 16.8], [6.485, 5.12, 16.883], [2.139, 0.782, 17.032], [6.468, 0.817, 17.084], [2.142, 7.217, 18.448], [2.134, 3.164, 18.547], [6.479, 7.205, 18.487], [6.473, 3.16, 18.618], [6.469, 11.303, 18.902], [2.142, 11.325, 18.926], [4.3, 9.344, 18.968], [-0.008, 9.349, 18.995], [4.299, 1.078, 19.185], [-0.011, 1.088, 19.19], [4.299, 5.209, 19.098], [-0.002, 5.211, 19.13], [2.114, 11.338, 21.749], [6.496, 11.314, 21.744], [2.145, 3.168, 21.559], [6.471, 3.176, 21.577], [2.141, 7.248, 21.434], [6.476, 7.251, 21.468], [-0.018, 1.24, 22.14], [4.307, 1.155, 22.203], [0.002, 5.212, 22.104], [4.294, 5.189, 22.047], [-0.009, 9.214, 22.047], [4.298, 9.221, 21.997], [-0.011, 11.301, 24.092], [4.293, 11.432, 24.003], [-0.012, 3.268, 23.962], [4.303, 3.282, 23.966], [0.0, 7.228, 23.828], [4.29, 7.211, 23.68]]}, "structure_relaxed_in_r2scan": {"lattice_angstrom": [[8.647, 0.0, 0.0], [0.0, 12.229, 0.0], [4.313, 0.992, 41.049]], "species": ["Y", "Y", "Y", "Y", "Y", "Y", "Ge", "Ge", "Ge", "Te", "Y", "Y", "Ge", "Te", "Y", "Y", "Y", "Y", "Te", "Te", "Te", "Te", "Te", "Te", "Te", "Zn", "Zn", "Zn", "Zn", "Zn", "Zn", "Zn", "Zn", "Te", "Te", "Te", "Te", "Te", "Te", "Te", "Te", "Zn", "Zn", "Zn", "Zn", "Te", "Te", "Te", "Te", "Zn", "Zn", "Zn", "Zn", "Te", "Te", "Te", "Te", "Zn", "Zn", "Zn", "Zn", "Te", "Te", "Te", "Te", "Zn", "Zn", "Zn", "Zn", "Te", "Te", "Te", "Te", "Zn", "Zn", "Zn", "Zn", "Te", "Te", "Te", "Te", "Zn", "Zn", "Zn", "Zn", "Zn", "Zn", "Zn", "Te", "Zn", "Te", "Te", "Te", "Zn", "Te", "Te", "Zn", "Te", "Te", "Zn", "Zn", "Zn", "Te", "Zn", "Te", "Zn", "Zn", "Te", "Te", "Y", "Te", "Te", "Te", "Te", "Zn", "Y", "Y", "Y", "Y", "Y", "Y", "Ge", "Ge", "Ge", "Ge", "Ge", "Ge", "Ge", "Ge", "Ge", "Ge", "Ge", "Ge", "Y", "Y", "Y", "Y", "Y", "Y", "Y", "Y", "Y", "Y", "Y", "Y", "Ge", "Ge", "Ge", "Ge", "Ge", "Ge", "Ge", "Ge", "Ge", "Ge", "Ge", "Ge"], "cartesian_positions_angstrom": [[2.145, 4.365, -16.594], [6.485, 4.351, -16.582], [6.494, 8.337, -16.524], [2.171, 0.225, -16.42], [2.125, 8.293, -16.467], [6.445, 0.268, -16.387], [8.612, 11.831, -14.613], [4.304, 9.098, -14.637], [4.332, 11.678, -14.5], [8.614, 8.452, -14.334], [0.259, 2.386, -13.953], [3.982, 2.307, -13.928], [2.15, 4.518, -13.816], [6.422, 4.074, -13.485], [4.218, 6.409, -13.285], [6.54, 10.293, -13.026], [2.059, 10.586, -12.916], [0.123, 6.033, -12.531], [2.088, 1.299, -11.781], [6.356, 7.598, -11.526], [2.291, 7.766, -11.504], [8.591, 10.744, -9.935], [4.399, 10.849, -9.908], [4.247, 4.621, -9.92], [0.05, 4.557, -9.755], [2.209, 2.962, -9.685], [2.216, 9.394, -9.47], [6.447, 9.236, -9.476], [6.413, 3.447, -9.233], [0.018, 12.175, -7.659], [4.289, 6.038, -7.663], [4.319, 12.2, -7.62], [0.022, 6.118, -7.59], [6.495, 1.487, -7.547], [2.162, 1.476, -7.529], [2.175, 7.652, -7.514], [6.465, 7.578, -7.479], [0.0, 10.701, -5.405], [0.0, 4.586, -5.405], [4.324, 10.701, -5.405], [4.324, 4.586, -5.405], [2.162, 3.057, -5.405], [2.162, 9.172, -5.405], [6.486, 3.057, -5.405], [6.486, 9.172, -5.405], [2.162, 1.529, -3.243], [2.162, 7.643, -3.243], [6.486, 1.529, -3.243], [6.486, 7.643, -3.243], [4.324, 6.115, -3.243], [4.324, 0.0, -3.243], [0.0, 6.115, -3.243], [0.0, 0.0, -3.243], [4.324, 4.586, -1.081], [4.324, 10.701, -1.081], [0.0, 4.586, -1.081], [0.0, 10.701, -1.081], [6.486, 9.172, -1.081], [6.486, 3.057, -1.081], [2.162, 9.172, -1.081], [2.162, 3.057, -1.081], [6.486, 7.643, 1.081], [6.486, 1.529, 1.081], [2.162, 7.643, 1.081], [2.162, 1.529, 1.081], [0.0, 0.0, 1.081], [0.0, 6.115, 1.081], [4.324, 0.0, 1.081], [4.324, 6.115, 1.081], [0.0, 10.701, 3.243], [0.0, 4.586, 3.243], [4.324, 10.701, 3.243], [4.324, 4.586, 3.243], [2.162, 3.057, 3.243], [2.162, 9.172, 3.243], [6.486, 3.057, 3.243], [6.486, 9.172, 3.243], [2.162, 1.529, 5.405], [2.162, 7.643, 5.405], [6.486, 1.529, 5.405], [6.486, 7.643, 5.405], [4.324, 6.115, 5.405], [4.324, 0.0, 5.405], [0.0, 6.115, 5.405], [0.0, 0.0, 5.405], [2.153, 3.063, 7.548], [2.165, 9.197, 7.548], [6.49, 9.182, 7.548], [4.321, 4.593, 7.552], [6.493, 3.058, 7.563], [0.001, 4.606, 7.593], [8.643, 10.699, 7.595], [4.337, 10.704, 7.608], [4.325, 6.264, 9.613], [2.16, 1.339, 9.583], [6.504, 1.452, 9.683], [0.009, 6.196, 9.73], [2.155, 7.75, 9.764], [6.499, 7.732, 9.757], [8.608, 12.1, 9.875], [4.374, 12.126, 9.888], [2.109, 2.906, 11.56], [4.354, 4.49, 11.574], [6.558, 2.942, 11.813], [0.022, 4.583, 11.834], [2.15, 9.412, 11.852], [6.453, 9.276, 11.941], [4.333, 10.833, 12.231], [8.602, 10.817, 12.226], [2.309, 4.888, 13.821], [6.524, 7.452, 13.924], [2.145, 7.821, 14.03], [2.142, 1.868, 14.048], [6.441, 1.789, 14.157], [5.247, 5.116, 14.211], [4.345, 11.674, 15.665], [8.58, 11.658, 15.669], [4.332, 7.305, 16.13], [8.596, 7.404, 16.13], [8.56, 3.093, 16.184], [4.342, 3.138, 16.233], [6.467, 9.811, 16.693], [2.134, 9.862, 16.712], [2.1, 5.142, 16.796], [6.482, 5.147, 16.884], [2.138, 0.972, 17.095], [6.456, 0.977, 17.163], [2.129, 7.259, 18.5], [2.126, 3.217, 18.644], [6.469, 7.238, 18.556], [6.465, 3.218, 18.693], [6.46, 11.336, 18.845], [2.142, 11.372, 18.855], [4.294, 9.341, 18.992], [-0.013, 9.351, 19.035], [4.292, 1.185, 19.275], [-0.019, 1.164, 19.263], [4.288, 5.227, 19.149], [-0.013, 5.246, 19.162], [2.122, 11.409, 21.762], [6.469, 11.385, 21.77], [2.128, 3.228, 21.62], [6.468, 3.226, 21.634], [2.129, 7.307, 21.438], [6.472, 7.319, 21.473], [-0.033, 1.273, 22.197], [4.299, 1.215, 22.253], [-0.013, 5.289, 22.087], [4.292, 5.259, 22.076], [-0.016, 9.286, 22.066], [4.29, 9.26, 21.986], [-0.017, 11.349, 24.052], [4.284, 11.496, 24.048], [-0.02, 3.36, 24.052], [4.297, 3.363, 24.017], [-0.001, 7.319, 23.869], [4.283, 7.289, 23.734]]}}, {"contact_face": "(130)", "contact_strains_percent": [3.3, 3.0], "area_angstrom2": 105.8, "formula": "Ge24Te49Y29Zn41", "electron_barrier_eV": 1.07, "hole_barrier_eV": 0.89, "interface_energy_J_per_m2": 0.0, "rough_electron_barriers_at_the_semiconductors_upper_and_lower_faces_from_the_field_in_its_middle_eV": [1.27, 0.87], "depth_of_the_deepest_atom_whose_bonding_differs_from_the_bulks_angstrom": 4.2, "k_mesh": [4, 2, 1], "largest_force_eV_per_angstrom": 0.097, "relaxation_settled": true, "thickest_mixed_layer_angstrom": 2.7, "contact_atoms": 53, "contact_atoms_over_3.6_angstrom_from_the_semiconductors": 28, "structure_from_the_learned_potential": {"lattice_angstrom": [[8.647, 0.0, 0.0], [0.0, 12.229, 0.0], [1.069, -1.154, 37.442]], "species": ["Y", "Y", "Y", "Y", "Y", "Y", "Ge", "Ge", "Ge", "Ge", "Ge", "Ge", "Zn", "Y", "Y", "Y", "Y", "Te", "Te", "Te", "Te", "Y", "Te", "Te", "Te", "Te", "Zn", "Zn", "Zn", "Te", "Zn", "Zn", "Te", "Zn", "Zn", "Te", "Te", "Te", "Te", "Te", "Te", "Zn", "Zn", "Zn", "Zn", "Te", "Te", "Te", "Te", "Zn", "Zn", "Zn", "Zn", "Te", "Te", "Te", "Te", "Zn", "Zn", "Zn", "Zn", "Te", "Te", "Te", "Te", "Zn", "Zn", "Zn", "Zn", "Te", "Te", "Te", "Te", "Zn", "Zn", "Zn", "Zn", "Te", "Te", "Te", "Te", "Zn", "Zn", "Zn", "Zn", "Te", "Te", "Te", "Te", "Zn", "Zn", "Zn", "Zn", "Zn", "Zn", "Zn", "Zn", "Te", "Te", "Te", "Te", "Te", "Te", "Te", "Y", "Y", "Y", "Te", "Te", "Zn", "Y", "Y", "Y", "Ge", "Ge", "Ge", "Ge", "Ge", "Ge", "Y", "Y", "Y", "Y", "Y", "Y", "Ge", "Ge", "Ge", "Ge", "Ge", "Ge", "Y", "Y", "Y", "Y", "Y", "Y", "Ge", "Ge", "Ge", "Ge", "Ge", "Ge"], "cartesian_positions_angstrom": [[1.126, 9.918, -15.809], [1.075, 5.916, -15.787], [1.043, 1.818, -15.664], [6.275, 3.8, -15.312], [6.417, 7.875, -15.346], [6.315, 12.153, -15.205], [3.321, 7.939, -15.008], [3.182, 11.872, -14.794], [3.214, 4.005, -14.77], [7.67, 10.037, -14.025], [7.644, 5.66, -13.843], [7.717, 2.05, -13.449], [0.07, 7.878, -13.296], [4.414, 6.047, -12.95], [4.508, 9.958, -12.901], [0.986, 4.016, -12.529], [0.678, 11.884, -12.446], [6.305, 0.232, -12.015], [2.242, 7.971, -11.801], [2.806, 1.693, -11.824], [6.426, 7.851, -11.714], [6.334, 2.838, -10.599], [4.181, 4.822, -9.982], [8.637, 4.582, -9.766], [4.241, 10.711, -9.71], [0.079, 10.712, -9.642], [2.193, 3.041, -9.624], [6.464, 9.349, -9.516], [2.151, 9.132, -9.45], [6.466, 1.619, -7.724], [4.367, 6.074, -7.587], [4.359, 0.037, -7.54], [6.497, 7.618, -7.549], [8.637, 6.107, -7.524], [8.613, 0.059, -7.52], [2.17, 1.526, -7.522], [2.179, 7.529, -7.451], [0.0, 10.701, -5.405], [0.0, 4.586, -5.405], [4.324, 10.701, -5.405], [4.324, 4.586, -5.405], [2.162, 3.057, -5.405], [2.162, 9.172, -5.405], [6.486, 3.057, -5.405], [6.486, 9.172, -5.405], [2.162, 1.529, -3.243], [2.162, 7.643, -3.243], [6.486, 1.529, -3.243], [6.486, 7.643, -3.243], [4.324, 6.115, -3.243], [4.324, 0.0, -3.243], [0.0, 6.115, -3.243], [0.0, 0.0, -3.243], [4.324, 4.586, -1.081], [4.324, 10.701, -1.081], [0.0, 4.586, -1.081], [0.0, 10.701, -1.081], [6.486, 9.172, -1.081], [6.486, 3.057, -1.081], [2.162, 9.172, -1.081], [2.162, 3.057, -1.081], [6.486, 7.643, 1.081], [6.486, 1.529, 1.081], [2.162, 7.643, 1.081], [2.162, 1.529, 1.081], [0.0, 0.0, 1.081], [0.0, 6.115, 1.081], [4.324, 0.0, 1.081], [4.324, 6.115, 1.081], [0.0, 10.701, 3.243], [0.0, 4.586, 3.243], [4.324, 10.701, 3.243], [4.324, 4.586, 3.243], [2.162, 3.057, 3.243], [2.162, 9.172, 3.243], [6.486, 3.057, 3.243], [6.486, 9.172, 3.243], [2.162, 1.529, 5.405], [2.162, 7.643, 5.405], [6.486, 1.529, 5.405], [6.486, 7.643, 5.405], [4.324, 6.115, 5.405], [4.324, 0.0, 5.405], [0.0, 6.115, 5.405], [0.0, 0.0, 5.405], [4.326, 10.668, 7.493], [4.315, 4.529, 7.514], [0.045, 10.675, 7.551], [8.607, 4.582, 7.575], [6.51, 9.186, 7.562], [2.114, 3.051, 7.598], [2.194, 9.128, 7.61], [6.465, 2.976, 7.633], [8.608, 6.548, 9.282], [4.366, 0.189, 9.421], [4.538, 6.19, 9.492], [8.566, 0.058, 9.627], [6.485, 7.873, 9.84], [6.481, 1.611, 9.854], [2.143, 1.59, 9.862], [2.278, 7.596, 9.896], [4.128, 10.944, 11.617], [5.164, 4.699, 11.676], [8.339, 10.601, 11.822], [1.502, 0.486, 12.798], [2.407, 4.812, 12.808], [2.141, 8.916, 12.838], [0.035, 3.008, 13.115], [0.06, 6.793, 13.221], [4.206, 0.542, 13.582], [5.847, 6.714, 13.861], [5.929, 2.753, 13.88], [6.178, 10.843, 13.974], [3.085, 2.604, 14.56], [3.142, 6.837, 14.644], [2.898, 10.901, 14.81], [7.156, 8.846, 15.848], [7.248, 0.603, 15.877], [7.075, 4.756, 15.852], [4.012, 4.702, 16.3], [4.063, 8.836, 16.336], [4.069, 0.659, 16.409], [0.74, 6.777, 16.391], [0.698, 2.696, 16.402], [0.694, 10.852, 16.652], [6.114, 2.713, 17.219], [6.126, 6.77, 17.228], [6.128, 10.853, 17.266], [1.959, 4.712, 18.406], [1.97, 8.791, 18.468], [1.944, 0.692, 18.503], [7.456, 4.714, 18.938], [7.468, 8.815, 18.994], [7.405, 0.684, 19.01], [4.056, 2.684, 19.44], [4.072, 6.767, 19.357], [4.043, 10.877, 19.453], [0.842, 2.673, 19.88], [0.865, 6.75, 19.796], [0.833, 10.921, 19.916], [5.372, 4.734, 21.118], [5.402, 8.836, 21.132], [5.292, 0.658, 21.268]]}, "structure_relaxed_in_r2scan": {"lattice_angstrom": [[8.647, 0.0, 0.0], [0.0, 12.229, 0.0], [1.051, -1.158, 37.456]], "species": ["Y", "Y", "Y", "Y", "Y", "Y", "Ge", "Ge", "Ge", "Ge", "Ge", "Ge", "Zn", "Y", "Y", "Y", "Y", "Te", "Te", "Te", "Te", "Y", "Te", "Te", "Te", "Te", "Zn", "Zn", "Zn", "Te", "Zn", "Zn", "Te", "Zn", "Zn", "Te", "Te", "Te", "Te", "Te", "Te", "Zn", "Zn", "Zn", "Zn", "Te", "Te", "Te", "Te", "Zn", "Zn", "Zn", "Zn", "Te", "Te", "Te", "Te", "Zn", "Zn", "Zn", "Zn", "Te", "Te", "Te", "Te", "Zn", "Zn", "Zn", "Zn", "Te", "Te", "Te", "Te", "Zn", "Zn", "Zn", "Zn", "Te", "Te", "Te", "Te", "Zn", "Zn", "Zn", "Zn", "Te", "Te", "Te", "Te", "Zn", "Zn", "Zn", "Zn", "Zn", "Zn", "Zn", "Zn", "Te", "Te", "Te", "Te", "Te", "Te", "Te", "Y", "Y", "Y", "Te", "Te", "Zn", "Y", "Y", "Y", "Ge", "Ge", "Ge", "Ge", "Ge", "Ge", "Y", "Y", "Y", "Y", "Y", "Y", "Ge", "Ge", "Ge", "Ge", "Ge", "Ge", "Y", "Y", "Y", "Y", "Y", "Y", "Ge", "Ge", "Ge", "Ge", "Ge", "Ge"], "cartesian_positions_angstrom": [[1.137, 9.926, -15.825], [1.083, 5.92, -15.767], [1.087, 1.807, -15.7], [6.26, 3.811, -15.315], [6.414, 7.926, -15.366], [6.293, 12.129, -15.252], [3.321, 7.975, -15.005], [3.173, 11.874, -14.773], [3.232, 4.027, -14.73], [7.693, 10.064, -14.01], [7.618, 5.688, -13.803], [7.713, 2.016, -13.5], [0.146, 7.909, -13.335], [4.41, 6.053, -12.969], [4.466, 9.986, -12.909], [0.964, 4.005, -12.535], [0.688, 11.941, -12.461], [6.315, 0.185, -12.007], [2.246, 7.94, -11.762], [2.846, 1.716, -11.778], [6.464, 7.86, -11.761], [6.279, 2.82, -10.673], [4.178, 4.844, -9.956], [8.599, 4.55, -9.756], [4.236, 10.677, -9.682], [0.092, 10.71, -9.642], [2.178, 3.066, -9.609], [6.48, 9.358, -9.534], [2.143, 9.108, -9.428], [6.459, 1.622, -7.72], [4.379, 6.084, -7.598], [4.364, 0.034, -7.555], [6.506, 7.629, -7.551], [8.627, 6.088, -7.55], [8.601, 0.062, -7.54], [2.171, 1.524, -7.516], [2.171, 7.512, -7.426], [0.0, 10.701, -5.405], [0.0, 4.586, -5.405], [4.324, 10.701, -5.405], [4.324, 4.586, -5.405], [2.162, 3.057, -5.405], [2.162, 9.172, -5.405], [6.486, 3.057, -5.405], [6.486, 9.172, -5.405], [2.162, 1.529, -3.243], [2.162, 7.643, -3.243], [6.486, 1.529, -3.243], [6.486, 7.643, -3.243], [4.324, 6.115, -3.243], [4.324, 0.0, -3.243], [0.0, 6.115, -3.243], [0.0, 0.0, -3.243], [4.324, 4.586, -1.081], [4.324, 10.701, -1.081], [0.0, 4.586, -1.081], [0.0, 10.701, -1.081], [6.486, 9.172, -1.081], [6.486, 3.057, -1.081], [2.162, 9.172, -1.081], [2.162, 3.057, -1.081], [6.486, 7.643, 1.081], [6.486, 1.529, 1.081], [2.162, 7.643, 1.081], [2.162, 1.529, 1.081], [0.0, 0.0, 1.081], [0.0, 6.115, 1.081], [4.324, 0.0, 1.081], [4.324, 6.115, 1.081], [0.0, 10.701, 3.243], [0.0, 4.586, 3.243], [4.324, 10.701, 3.243], [4.324, 4.586, 3.243], [2.162, 3.057, 3.243], [2.162, 9.172, 3.243], [6.486, 3.057, 3.243], [6.486, 9.172, 3.243], [2.162, 1.529, 5.405], [2.162, 7.643, 5.405], [6.486, 1.529, 5.405], [6.486, 7.643, 5.405], [4.324, 6.115, 5.405], [4.324, 0.0, 5.405], [0.0, 6.115, 5.405], [0.0, 0.0, 5.405], [4.333, 10.68, 7.487], [4.308, 4.527, 7.511], [0.05, 10.683, 7.545], [8.605, 4.594, 7.579], [6.516, 9.199, 7.561], [2.105, 3.053, 7.604], [2.202, 9.141, 7.613], [6.464, 2.983, 7.641], [8.607, 6.554, 9.304], [4.354, 0.199, 9.432], [4.522, 6.189, 9.5], [8.559, 0.041, 9.641], [6.47, 7.872, 9.801], [6.487, 1.603, 9.834], [2.123, 1.58, 9.834], [2.278, 7.629, 9.859], [4.095, 10.954, 11.617], [5.174, 4.745, 11.695], [8.313, 10.585, 11.829], [1.49, 0.432, 12.827], [2.417, 4.79, 12.838], [2.158, 8.919, 12.868], [0.054, 2.963, 13.081], [0.096, 6.746, 13.132], [4.201, 0.562, 13.608], [5.899, 6.725, 13.902], [5.934, 2.787, 13.906], [6.143, 10.829, 14.01], [3.094, 2.614, 14.59], [3.169, 6.832, 14.657], [2.899, 10.891, 14.83], [7.181, 8.861, 15.841], [7.241, 0.588, 15.879], [7.104, 4.76, 15.86], [4.054, 4.7, 16.362], [4.087, 8.836, 16.387], [4.09, 0.684, 16.446], [0.696, 6.786, 16.365], [0.686, 2.688, 16.417], [0.688, 10.851, 16.688], [6.123, 2.72, 17.252], [6.147, 6.77, 17.258], [6.137, 10.845, 17.281], [1.94, 4.718, 18.404], [1.945, 8.774, 18.459], [1.913, 0.703, 18.499], [7.443, 4.725, 18.966], [7.442, 8.816, 19.008], [7.39, 0.677, 19.029], [4.061, 2.677, 19.484], [4.078, 6.779, 19.375], [4.047, 10.884, 19.46], [0.849, 2.682, 19.902], [0.854, 6.74, 19.805], [0.824, 10.905, 19.929], [5.338, 4.752, 21.136], [5.365, 8.847, 21.129], [5.324, 0.648, 21.148]]}}], "notes_on_the_results": {"notes": ["in cells 1 and 2 the two interfaces together are rich in the semiconductor's anions, as the search could choose among a face's endings and add atoms; a real contact with fewer to draw on could have another barrier", "in all of its cells the two crystals have mixed, so the interface isn't abrupt: the barrier there is that of the mixed layer found, and not of the contact's own crystal and face, and the interface energy includes the heat of that reaction, as far as this thin cell and short search let it go", "the search could add or remove atoms at the chemical potentials given, as if from a reservoir, and the interface energy includes what that gained; had the two crystals been their only source, with pure elements left over, the same cells would give 0.65 J/m², or less if those elements reacted in turn", "the calculated gap is 0.2 to 0.4 eV narrower than the measured one"]}, "run_times": ["structure search with the learned potential PET-MAD, 2 runs (143 to 157 atoms): 836 to 1,118 s each on 16 vCPUs (AMD EPYC, Intel Xeon).", "r²SCAN relaxation in our DFT code (157 atoms): 245 s on 60 vCPUs (AMD EPYC).", "r²SCAN single point in our DFT code (157 atoms): 1,096 s on 60 vCPUs (Intel Xeon).", "r²SCAN relaxation in our DFT code (143 atoms): 307 s on 16 vCPUs (AMD EPYC).", "r²SCAN single point in our DFT code (143 atoms): 122 s on 60 vCPUs (AMD EPYC)."]}